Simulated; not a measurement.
{"formula": "K2Sn2Ge2O7", "space_group": "P-3m1", "property": "effective masses", "method": {"name": "r²SCAN without spin–orbit coupling or phonons, as the bare bands' conductivity masses, averaged over each edge's carriers at 300 K", "program": "The DFT code and BoltzTraP2 26.3.1", "known_error": "In our tests against HSE06 with spin–orbit coupling, r²SCAN's mean masses were 8% off for the electrons of 12 semiconductors and 13% off for the holes of nine, which were mostly too light."}, "notes": ["A carrier's mass is the harmonic mean over directions.", "The distance to the next band is the least at one k-point, among the states within 0.1 eV of the edge.", "The remaining notes are on the crystal's structure and ground state.", "The gap in r²SCAN is typically 20 to 30% too narrow, by our tests."], "values": {"electron_mass_mₑ": 0.59, "electron_masses_by_direction_mₑ": {"in the ab plane": 0.48, "along c": 1.1}, "electron_density_of_states_mass_mₑ": 0.98, "effective_density_of_conduction_states_at_300_K_per_cm3": 2.4e+19, "conduction_bottom_at": "K", "distance_to_the_next_conduction_band_eV": 2.08, "hole_mass_mₑ": 1.9, "hole_masses_by_direction_mₑ": {"in the ab plane": 2.7, "along c": 1.1}, "hole_density_of_states_mass_mₑ": 2.3, "effective_density_of_valence_states_at_300_K_per_cm3": 8.7e+19, "valence_top_at": "Γ", "distance_to_the_next_valence_band_eV": 1.29}, "structure": {"cell": {"a": 5.713, "c": 7.824}, "sites": [["K", "2d", "1/3", "2/3", 0.4082], ["Sn", "2d", "1/3", "2/3", 0.8698], ["Ge", "2c", 0, 0, 0.2244], ["O", "1a", 0, 0, 0], ["O", "6i", 0.1675, 0.8325, 0.7054]], "relaxed_in": "r²SCAN", "starting_structure": "a calculated one, made by putting other elements into a structure from the Materials Project or the Crystallography Open Database and relaxing it with the learned potential PET-OMat"}, "ground_state": {"method": "r²SCAN", "program": "dft", "energy_above_hull_meV_per_atom": 0, "magnetic_order": "none"}, "notes_on_the_results": {"notes": ["The remaining notes are on the crystal's structure and ground state.", "The crystal's relaxation began in space group P-3 with 13 atoms in the primitive cell, and ended within 0.03 Å of the higher symmetry of space group P-3m1."]}, "run_times": {"this_property": ["r²SCAN single point with band energies (13 atoms, 48 k-points, bands at 38 k-points): 12 s on 4 vCPUs (AMD EPYC).", "r²SCAN single point with band energies, 4 runs (13 atoms, 48 k-points): from 6 s (bands at 184 k-points) to 14 s (bands at 320 k-points) on 16 vCPUs (AMD EPYC), summing to 39 s.", "BoltzTraP2, band interpolation and Boltzmann transport (13 atoms, 2 bands, 385 irreducible k-points): 4 s on 4 vCPUs (AMD EPYC).", "Together these used 11 vCPU-minutes."]}}